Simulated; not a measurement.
{"formula": "SrBi6O4(PO4)4", "space_group": "P-1", "property": "Seebeck coefficient against doping and temperature", "of": {"carriers": "holes"}, "method": {"name": "Boltzmann equation at a constant relaxation time, on HSE06's bands with spin–orbit coupling, as our own script fitted them to its levels and r²SCAN's", "program": "The DFT code and BoltzTraP2 26.3.1", "known_error": "In our only tests with gaps over 1 eV in r²SCAN, on three oxides and TiCoSb, whose gaps reach 2.2 eV, it fell short of all 14 measured coefficients, typically by a third. Our checks add no k-points between the lines that a note describes, so a value can occasionally be off by several times what they show, above all where many bands cross near an edge, as in a supercell."}, "notes": ["Each mass is that of one parabolic band with as many holes and the same conductivity or Seebeck coefficient.", "The values without an axis are for grains of all orientations side by side. In so low a symmetry the axes are the conductivity's principal ones, which are found anew at each doping and temperature.", "While one sign of carrier conducts, the coefficient depends on how the relaxation time changes with energy, and not on its length. The second set of values has scattering in proportion to the density of states, which in doped crystals missed measurements by more, nearly always falling short, and sometimes had the wrong sign.", "Doping only moves the Fermi level in the static crystal's bands, which is crude at 10²¹ per cm³. Phonon drag and polarons are left out, and whether the crystal can be so doped or so heated isn't calculated.", "The remaining notes are on the crystal's structure and ground state.", "With spin–orbit coupling a gap in r²SCAN is usually too narrow, so it needn't be nearer the real one than the gap without."], "caution": "Some of these results are doubtful; see the notes after them.", "structure": {"cell": {"a": 6.979, "b": 7.625, "c": 9.215, "alpha": 107.25, "beta": 93.22, "gamma": 112.18}, "sites": [["Sr", "1a", 0, 0, 0], ["Bi", "2i", 0.1941, 0.6954, 0.6731], ["Bi", "2i", 0.3322, 0.1262, 0.5102], ["Bi", "2i", 0.4352, 0.7892, 0.0837], ["P", "2i", 0.0475, 0.2684, 0.7581], ["P", "2i", 0.3456, 0.3982, 0.2576], ["O", "2i", 0.0477, 0.7891, 0.4142], ["O", "2i", 0.1228, 0.8269, 0.1556], ["O", "2i", 0.1288, 0.261, 0.2782], ["O", "2i", 0.1493, 0.5005, 0.8333], ["O", "2i", 0.2123, 0.1779, 0.76], ["O", "2i", 0.3226, 0.9057, 0.9011], ["O", "2i", 0.353, 0.3261, 0.0844], ["O", "2i", 0.3737, 0.6196, 0.314], ["O", "2i", 0.4449, 0.9702, 0.6343], ["O", "2i", 0.4805, 0.6218, 0.6457]], "relaxed_in": "r²SCAN", "starting_structure": "a measured one from the Crystallography Open Database"}, "values": {"net_doping_per_cm3": [1e+18, 1e+19, 1e+20, 1e+21], "seebeck_coefficient_microvolt_per_K": {"300 K": [725, 526, 329, 138], "600 K": [785, 587, 389, 192], "900 K": [821, 622, 424, 226]}, "seebeck_coefficient_with_scattering_by_density_of_states_microvolt_per_K": {"300 K": [680, 482, 287, 118], "600 K": [771, 572, 375, 185], "900 K": [817, 618, 420, 226]}, "seebeck_coefficient_by_axis_microvolt_per_K": {"best conducting": {"300 K": [719, 520, 323, 130], "600 K": [776, 577, 379, 183], "900 K": [813, 615, 417, 221]}, "second": {"300 K": [741, 543, 346, 150], "600 K": [796, 598, 399, 198], "900 K": [830, 631, 433, 234]}, "third": {"300 K": [717, 519, 322, 139], "600 K": [790, 591, 393, 198], "900 K": [821, 623, 425, 226]}}, "conductivity_over_relaxation_time_1e18_per_ohm_m_s": {"300 K": [0.0053, 0.053, 0.52, 4.5], "600 K": [0.0037, 0.037, 0.37, 3.4], "900 K": [0.0031, 0.03, 0.3, 2.9]}, "conductivity_over_relaxation_time_by_axis_1e18_per_ohm_m_s": {"best conducting": {"300 K": [0.0077, 0.076, 0.75, 6.3], "600 K": [0.0051, 0.051, 0.5, 4.5], "900 K": [0.004, 0.04, 0.39, 3.7]}, "second": {"300 K": [0.0045, 0.045, 0.44, 4.1], "600 K": [0.0035, 0.035, 0.35, 3.3], "900 K": [0.003, 0.03, 0.3, 2.8]}, "third": {"300 K": [0.0037, 0.037, 0.36, 3.0], "600 K": [0.0026, 0.026, 0.26, 2.4], "900 K": [0.0022, 0.022, 0.22, 2.0]}}, "fermi_level_below_the_valence_band_top_eV": {"300 K": [-0.16, -0.1, -0.04, 0.03], "600 K": [-0.38, -0.26, -0.14, 0.0], "900 K": [-0.6, -0.42, -0.25, -0.05]}, "conductivity_mass_in_electron_masses": {"300 K": [5.3, 5.3, 5.4, 6.3], "600 K": [7.5, 7.5, 7.6, 8.3], "900 K": [9.2, 9.2, 9.3, 9.9]}, "seebeck_mass_in_electron_masses": {"300 K": [6.0, 6.0, 6.0, 5.4], "600 K": [4.8, 4.8, 4.8, 4.5], "900 K": [4.2, 4.2, 4.2, 4.0]}, "highest_power_factor_over_relaxation_time_1e10_W_per_m_K2_s": {"300 K": 9.2, "600 K": 12, "900 K": 15}, "doping_at_that_power_factor_per_cm3": {"300 K": 6e+20, "600 K": 1e+21, "900 K": 1e+21}, "seebeck_coefficient_at_that_power_factor_microvolt_per_K": {"300 K": 182, "600 K": 192, "900 K": 226}, "gap_of_these_bands_eV": 4.38}, "ground_state": {"method": "r²SCAN", "program": "dft", "energy_above_hull_meV_per_atom": 0, "magnetic_order": "none"}, "notes_on_the_results": {"notes": ["The holes are so heavy that they may hop rather than move in bands, which the calculation assumes.", "The bands are r²SCAN's, corrected by a fit to HSE06's own levels at 37 k-points. Near the edges the fit misses a point that is left out of it by about 7 meV, on average.", "The bands have a gap of 4.38 eV.", "Within 0.3 eV of their top, the valence bands have maxima at a point near k = (0.4, 0.18, −0.21) (2 valleys), at the zone-boundary point k = (0.5, 0, 0) (one valley, 0.04 eV lower) and at a point near k = (0.17, 0.08, 0.12) (2 valleys, 0.21 eV lower). Here k is in the reciprocal axes of the conventional cell. Valleys with a barrier of under 15 meV between them count as one. Where two bands cross, the interpolation can make the crossing look like a valley.", "The sums count the calculated bands' states within 1.2 eV of the band edges, with BoltzTraP2's limit on the Fermi function's argument (fd._FD_XMAX) set to 60. For the second set, our script finds the mean squared velocity at each energy in bins of 0.005 meV, on up to eight randomly shifted k-meshes.", "BoltzTraP2 interpolated the bands from 1,563 k-points that symmetry leaves distinct, and misses further points near the edges by about 1 meV. The crystal's lattice planes lie up to 8.6 Å apart, so each k-point near a band edge was put on a line of 16 across the zone, at right angles to those planes. As a check, the sums were repeated with lines of half as many, and with a Fourier series that is smoother from one line to the next, each time with other random shifts. That changes the given tables of Seebeck coefficients and conductivities by 1% or less, with a coefficient's size taken as at least 86 μV/K and at most 500.", "The highest power factor is sought among the dopings of 10¹⁷ to 10²¹ per cm³ that give the coefficient the carriers' own sign, and leave the Fermi level within 0.5 eV of the gap. At 600 and 900 K it is still rising at one of those limits.", "The remaining notes are on the crystal's structure and ground state.", "Without spin–orbit coupling, a wide gap in r²SCAN of an oxide of Bi is typically within about 10% of the measured edge of absorption."]}, "run_times": {"this_property": ["r²SCAN+SOC single point with band energies, 8 runs (31 atoms, 24 k-points): from 32 s (bands at 7 k-points) to 73 s (bands at 54 k-points) on 16 vCPUs (AMD EPYC), summing to 8.1 min.", "Gaussian-process model of a hybrid's correction to the bands, 3 runs: 2 to 4 s each on 4 vCPUs (Intel Xeon), summing to 8 s.", "HSE06+SOC single point with band energies, 5 runs (31 atoms, 12 k-points, bands at 6 k-points, light settings): 68 s to 2.0 min each on 32 vCPUs, summing to 8.3 min.", "r²SCAN+SOC single point with band energies, 20 runs (31 atoms, 24 k-points): from 1.8 min to 12 min (both of those: bands at 63 k-points) on 16 vCPUs (Intel Xeon), summing to 85 min.", "BoltzTraP2, band interpolation and Boltzmann transport, 3 runs (31 atoms, 19 bands): from 26 s (783 irreducible k-points) to 55 s (1,563 irreducible k-points) on 4 vCPUs (Intel Xeon), summing to 1.9 min.", "BoltzTraP2, band interpolation and search for valleys (31 atoms, 19 bands, 307 irreducible k-points): 4 s on 4 vCPUs (Intel Xeon).", "Together these used 29 vCPU-hours."]}}